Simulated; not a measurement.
{"material": "Cd(0001) on RhSi(110) (FeSi structure)", "family": "metal films on silicides and a germanide", "design": {"metal": "Cd(0001)", "substrate": "RhSi(110)"}, "interface": "Cd(0001) on RhSi(110) (FeSi structure)", "metal_structure": "hcp", "model": "A clean film on a clean face, at 0 K. It is strained to a common cell with at least six of its atoms to a layer, and never to a smaller one or a multiple of that, even where the two lattices match, so it usually meets the face at many different sites. The work of adhesion is the work to part them, or twice the metal's surface energy if that is less. The contact angle follows from it by the Young–Dupré equation.", "method": "r²SCAN+rVV10 with PAW at 450 eV, in the DFT code. The learned potential PET-MAD searched for the face's reconstruction and the film's placing, and DFT relaxed the lowest that it found, with the ceramic's lower half held and the film's outer layers rigid. There is no dipole correction. The metal's surface energy is for the film's own strain, by r²SCAN+rVV10, with its own PAW datasets and a smooth cutoff centred on 390 eV. The crystal was strained in the plane as the film is, and its planes' spacing was relaxed. A slab of eight such planes, with one cell in the plane and so no room to reconstruct, was relaxed along its normal, and counted from that crystal. Left free, its planes had moved sideways by under 0.5 Å. With no strain that method gives 0.46 J/m², against 0.46 at 450 eV in the DFT code. Each material's crystal, the ceramic's surface energy and an insulator's band edges were calculated once beforehand, and aren't among this design's timed runs. The crystals and edges are from the DFT code, and a surface energy whose method isn't given above is from the DFT code.", "check_against_measurements": {"summary": "No measurement of wetting was found for these crystals, so the values are unchecked. On insulating oxides and halides, the same method's changes were 0.73 J/m² off, against 0.84 for predicting none.", "properties": {}}, "caution": "Some of these results are doubtful; see the notes after them.", "work_of_adhesion_J_per_m2": 1.02, "work_to_part_J_per_m2": 1.57, "work_to_part_before_sides_relax_J_per_m2": 1.85, "work_to_part_by_PET_MAD_J_per_m2": 1.25, "given_back_as_sides_relax_J_per_m2": {"film": 0.19, "ceramic": 0.08}, "contact_angle_degrees": 0, "metal_surface_energy_J_per_m2": 0.51, "ceramic_surface_energy_mean_of_both_faces_J_per_m2": 1.93, "first_layer_above_highest_ceramic_atom_angstrom": 1.81, "first_layer_to_nearest_ceramic_atom": {"Cd–Si": {"least_angstrom": 2.63, "mean_angstrom": 2.79, "film_atoms": 15, "film_atoms_near_the_least": 14, "near_means_within_angstrom": 0.35}, "Cd–Rh": {"least_angstrom": 2.78, "mean_angstrom": 2.98, "film_atoms": 15, "film_atoms_near_the_least": 14, "near_means_within_angstrom": 0.35}}, "in_the_top_angstrom_of_a_cell_of_the_bare_face": "2 Si and 1 Rh", "area_angstrom2": 123.5, "film_principal_strains": [0.0492, 0.028], "angle_as_laid_between_film_shortest_in_plane_bond_and_face_shortest_repeat_degrees": 25.2, "k_mesh": [3, 2, 1], "crystals": ["RhSi is indexed in P213, with a = 4.672 Å, as DFT relaxed it. It started from the Materials Project's entry mp-1483, which PET-MAD relaxed first."], "structure_relaxed_by_PET_MAD": {"cell_angstrom": [[-6.608, 4.672, 0.0], [-6.608, -14.017, 0.0], [0.0, 0.0, 30.172]], "elements": ["Si", "Si", "Si", "Si", "Si", "Si", "Si", "Si", "Rh", "Rh", "Rh", "Rh", "Rh", "Rh", "Rh", "Rh", "Rh", "Rh", "Rh", "Rh", "Si", "Si", "Si", "Si", "Rh", "Rh", "Rh", "Rh", "Si", "Si", "Si", "Si", "Si", "Si", "Si", "Si", "Si", "Si", "Si", "Si", "Rh", "Rh", "Rh", "Rh", "Rh", "Rh", "Rh", "Rh", "Rh", "Rh", "Rh", "Rh", "Si", "Si", "Si", "Si", "Rh", "Rh", "Rh", "Rh", "Si", "Si", "Si", "Si", "Si", "Si", "Si", "Si", "Si", "Si", "Si", "Si", "Rh", "Rh", "Rh", "Rh", "Rh", "Rh", "Rh", "Rh", "Rh", "Rh", "Rh", "Rh", "Si", "Si", "Si", "Si", "Rh", "Rh", "Rh", "Rh", "Si", "Si", "Si", "Si", "Cd", "Cd", "Cd", "Cd", "Cd", "Cd", "Cd", "Cd", "Cd", "Cd", "Cd", "Cd", "Cd", "Cd", "Cd", "Cd", "Cd", "Cd", "Cd", "Cd", "Cd", "Cd", "Cd", "Cd", "Cd", "Cd", "Cd", "Cd", "Cd", "Cd", "Cd", "Cd", "Cd", "Cd", "Cd", "Cd", "Cd", "Cd", "Cd", "Cd", "Cd", "Cd", "Cd", "Cd", "Cd", "Cd", "Cd", "Cd", "Cd", "Cd", "Cd", "Cd", "Cd", "Cd", "Cd", "Cd", "Cd", "Cd", "Cd", "Cd"], "positions_angstrom": [[-8.374, -6.336, 5.5], [-8.374, -1.664, 5.5], [-8.374, -11.009, 5.5], [-1.767, -1.664, 5.5], [-10.993, -5.357, 6.058], [-4.385, -5.357, 6.058], [-10.993, -10.029, 6.058], [-4.385, -0.684, 6.058], [-8.96, -8.683, 6.05], [-8.96, -4.011, 6.05], [-2.353, 0.662, 6.05], [-2.353, -4.011, 6.05], [-11.499, -7.642, 6.742], [-4.891, -7.642, 6.742], [-4.891, 1.703, 6.742], [-4.891, -2.97, 6.742], [-6.622, -5.39, 6.918], [-6.622, -0.717, 6.918], [-6.622, -10.062, 6.918], [-6.622, 3.955, 6.918], [-7.163, -7.778, 7.457], [-7.163, -3.106, 7.457], [-7.163, -12.451, 7.457], [-7.163, 1.567, 7.457], [-9.216, -6.316, 7.741], [-9.216, -1.643, 7.741], [-9.216, -10.988, 7.741], [-2.608, -1.643, 7.741], [-9.912, -8.626, 8.247], [-9.912, -3.954, 8.247], [-3.304, 0.719, 8.247], [-3.304, -3.954, 8.247], [-11.595, -6.289, 8.676], [-4.988, -6.289, 8.676], [-4.988, 3.056, 8.676], [-4.988, -1.616, 8.676], [-7.646, -5.423, 9.295], [-7.646, -0.751, 9.295], [-7.646, -10.096, 9.295], [-1.038, -0.751, 9.295], [-12.257, -8.705, 9.315], [-5.649, -8.705, 9.315], [-5.649, 0.64, 9.315], [-5.649, -4.033, 9.315], [-8.26, -7.722, 9.936], [-8.26, -3.05, 9.936], [-8.26, -12.395, 9.936], [-1.652, -3.05, 9.936], [-9.932, -5.393, 10.325], [-3.316, -5.382, 10.33], [-9.928, -10.061, 10.324], [-3.316, -0.714, 10.324], [-10.534, -7.756, 10.918], [-3.913, -7.758, 10.92], [-3.924, 1.59, 10.913], [-3.914, -3.083, 10.932], [-5.95, -11.009, 10.964], [-5.912, -6.389, 10.961], [-5.93, 2.983, 10.944], [-5.912, -1.711, 10.947], [-6.6, -8.638, 11.574], [-6.585, -3.956, 11.536], [-6.603, -13.292, 11.534], [-6.594, 0.728, 11.529], [-8.274, -6.266, 11.96], [-8.306, -1.598, 11.979], [-8.305, -10.927, 12.006], [-1.707, -1.599, 11.993], [-11.029, -5.416, 12.737], [-4.39, -5.458, 12.771], [-11.026, -10.095, 12.74], [-4.409, -0.768, 12.761], [-8.99, -8.639, 12.567], [-8.974, -3.953, 12.55], [-2.409, 0.712, 12.572], [-2.399, -3.957, 12.587], [-11.616, -7.677, 13.319], [-4.966, -7.725, 13.393], [-5.005, 1.656, 13.354], [-4.969, -3.018, 13.394], [-6.654, -5.308, 13.503], [-6.688, -0.641, 13.471], [-6.693, -9.986, 13.606], [-6.694, 4.036, 13.494], [-7.229, -7.688, 14.109], [-7.224, -3.02, 14.069], [-7.295, -12.378, 14.067], [-7.257, 1.642, 14.079], [-9.214, -6.336, 14.256], [-9.207, -1.704, 14.36], [-9.294, -10.99, 14.322], [-2.628, -1.672, 14.379], [-9.985, -8.566, 14.747], [-9.853, -4.049, 14.747], [-3.351, 0.698, 14.752], [-3.322, -4.027, 14.782], [-12.367, -6.903, 16.124], [-15.662, -7.385, 17.043], [-11.98, -3.828, 16.293], [-14.58, -4.81, 16.408], [-17.633, -4.91, 16.946], [-10.648, -1.141, 16.747], [-13.642, -1.202, 16.295], [-16.417, -1.445, 16.954], [-8.684, 1.773, 16.976], [-12.179, 1.343, 16.349], [-15.103, 1.499, 16.96], [-7.335, 4.31, 16.243], [-10.783, 3.854, 16.79], [-13.777, 4.017, 16.241], [-12.143, 6.539, 16.286], [-11.587, -5.669, 19.224], [-14.535, -5.906, 19.316], [-10.3, -2.947, 19.286], [-13.349, -3.154, 18.871], [-16.349, -3.469, 19.303], [-8.79, -0.209, 19.18], [-11.957, -0.414, 19.262], [-14.93, -0.638, 19.301], [-7.306, 2.781, 19.302], [-10.549, 2.258, 19.292], [-13.547, 2.152, 19.304], [-12.884, -8.4, 18.994], [-9.258, 4.992, 19.363], [-12.375, 4.907, 19.123], [-17.553, -6.444, 19.384], [-12.93, -6.763, 21.887], [-16.013, -7.074, 21.887], [-11.608, -3.96, 21.887], [-14.692, -4.271, 21.887], [-17.775, -4.582, 21.887], [-10.286, -1.156, 21.887], [-13.37, -1.468, 21.887], [-16.454, -1.779, 21.887], [-8.965, 1.647, 21.887], [-12.048, 1.336, 21.887], [-15.132, 1.024, 21.887], [-7.643, 4.451, 21.887], [-10.727, 4.139, 21.887], [-13.81, 3.828, 21.887], [-12.489, 6.631, 21.887], [-11.461, -5.725, 24.672], [-14.545, -6.036, 24.672], [-10.14, -2.921, 24.672], [-13.223, -3.233, 24.672], [-16.307, -3.544, 24.672], [-8.818, -0.118, 24.672], [-11.902, -0.429, 24.672], [-14.985, -0.741, 24.672], [-7.496, 2.686, 24.672], [-10.58, 2.374, 24.672], [-13.664, 2.063, 24.672], [-12.783, -8.528, 24.672], [-9.258, 5.178, 24.672], [-12.342, 4.866, 24.672], [-17.628, -6.348, 24.672]]}, "structure_relaxed_by_DFT": {"cell_angstrom": [[-6.608, 4.672, 0.0], [-6.608, -14.017, 0.0], [0.0, 0.0, 30.172]], "elements": ["Si", "Si", "Si", "Si", "Si", "Si", "Si", "Si", "Rh", "Rh", "Rh", "Rh", "Rh", "Rh", "Rh", "Rh", "Rh", "Rh", "Rh", "Rh", "Si", "Si", "Si", "Si", "Rh", "Rh", "Rh", "Rh", "Si", "Si", "Si", "Si", "Si", "Si", "Si", "Si", "Si", "Si", "Si", "Si", "Rh", "Rh", "Rh", "Rh", "Rh", "Rh", "Rh", "Rh", "Rh", "Rh", "Rh", "Rh", "Si", "Si", "Si", "Si", "Rh", "Rh", "Rh", "Rh", "Si", "Si", "Si", "Si", "Si", "Si", "Si", "Si", "Si", "Si", "Si", "Si", "Rh", "Rh", "Rh", "Rh", "Rh", "Rh", "Rh", "Rh", "Rh", "Rh", "Rh", "Rh", "Si", "Si", "Si", "Si", "Rh", "Rh", "Rh", "Rh", "Si", "Si", "Si", "Si", "Cd", "Cd", "Cd", "Cd", "Cd", "Cd", "Cd", "Cd", "Cd", "Cd", "Cd", "Cd", "Cd", "Cd", "Cd", "Cd", "Cd", "Cd", "Cd", "Cd", "Cd", "Cd", "Cd", "Cd", "Cd", "Cd", "Cd", "Cd", "Cd", "Cd", "Cd", "Cd", "Cd", "Cd", "Cd", "Cd", "Cd", "Cd", "Cd", "Cd", "Cd", "Cd", "Cd", "Cd", "Cd", "Cd", "Cd", "Cd", "Cd", "Cd", "Cd", "Cd", "Cd", "Cd", "Cd", "Cd", "Cd", "Cd", "Cd", "Cd"], "positions_angstrom": [[-8.374, -6.336, 5.5], [-8.374, -1.664, 5.5], [-8.374, -11.009, 5.5], [-1.767, -1.664, 5.5], [-10.993, -5.357, 6.058], [-4.385, -5.357, 6.058], [-10.993, -10.029, 6.058], [-4.385, -0.684, 6.058], [-8.96, -8.683, 6.05], [-8.96, -4.011, 6.05], [-2.353, 0.662, 6.05], [-2.353, -4.011, 6.05], [-11.499, -7.642, 6.742], [-4.891, -7.642, 6.742], [-4.891, 1.703, 6.742], [-4.891, -2.97, 6.742], [-6.622, -5.39, 6.918], [-6.622, -0.717, 6.918], [-6.622, -10.062, 6.918], [-6.622, 3.955, 6.918], [-7.163, -7.778, 7.457], [-7.163, -3.106, 7.457], [-7.163, -12.451, 7.457], [-7.163, 1.567, 7.457], [-9.216, -6.316, 7.741], [-9.216, -1.643, 7.741], [-9.216, -10.988, 7.741], [-2.608, -1.643, 7.741], [-9.912, -8.626, 8.247], [-9.912, -3.954, 8.247], [-3.304, 0.719, 8.247], [-3.304, -3.954, 8.247], [-11.595, -6.289, 8.676], [-4.988, -6.289, 8.676], [-4.988, 3.056, 8.676], [-4.988, -1.616, 8.676], [-7.646, -5.423, 9.295], [-7.646, -0.751, 9.295], [-7.646, -10.096, 9.295], [-1.038, -0.751, 9.295], [-12.257, -8.705, 9.315], [-5.649, -8.705, 9.315], [-5.649, 0.64, 9.315], [-5.649, -4.033, 9.315], [-8.26, -7.722, 9.936], [-8.26, -3.05, 9.936], [-8.26, -12.395, 9.936], [-1.652, -3.05, 9.936], [-9.934, -5.398, 10.337], [-3.318, -5.395, 10.357], [-9.932, -10.068, 10.342], [-3.32, -0.725, 10.351], [-10.531, -7.759, 10.931], [-3.913, -7.764, 10.939], [-3.925, 1.588, 10.925], [-3.917, -3.091, 10.943], [-5.958, -11.0, 10.952], [-5.928, -6.38, 10.951], [-5.942, 2.986, 10.934], [-5.93, -1.705, 10.941], [-6.596, -8.647, 11.574], [-6.589, -3.969, 11.546], [-6.603, -13.292, 11.533], [-6.604, 0.722, 11.535], [-8.256, -6.279, 11.964], [-8.283, -1.609, 11.987], [-8.287, -10.942, 12.01], [-1.7, -1.612, 12.002], [-11.006, -5.429, 12.715], [-4.364, -5.48, 12.75], [-11.008, -10.103, 12.712], [-4.382, -0.791, 12.737], [-8.942, -8.64, 12.552], [-8.929, -3.961, 12.539], [-2.371, 0.724, 12.564], [-2.35, -3.945, 12.578], [-11.601, -7.701, 13.266], [-4.95, -7.763, 13.348], [-4.993, 1.644, 13.315], [-4.954, -3.06, 13.348], [-6.635, -5.334, 13.52], [-6.66, -0.651, 13.481], [-6.677, -10.0, 13.618], [-6.683, 4.028, 13.486], [-7.208, -7.69, 14.113], [-7.193, -3.034, 14.091], [-7.277, -12.382, 14.08], [-7.234, 1.641, 14.099], [-9.214, -6.363, 14.232], [-9.195, -1.744, 14.329], [-9.294, -10.985, 14.305], [-2.634, -1.697, 14.37], [-9.99, -8.586, 14.732], [-9.849, -4.068, 14.739], [-3.351, 0.685, 14.731], [-3.313, -4.066, 14.764], [-12.335, -6.892, 16.106], [-15.642, -7.377, 16.996], [-11.979, -3.816, 16.302], [-14.586, -4.794, 16.427], [-17.64, -4.861, 16.952], [-10.55, -1.168, 16.756], [-13.575, -1.269, 16.322], [-16.413, -1.317, 16.917], [-8.645, 1.74, 16.937], [-12.108, 1.334, 16.341], [-15.028, 1.438, 16.938], [-7.301, 4.289, 16.24], [-10.7, 3.869, 16.817], [-13.718, 3.974, 16.25], [-12.085, 6.539, 16.281], [-11.563, -5.646, 19.199], [-14.539, -5.906, 19.268], [-10.21, -2.934, 19.273], [-13.259, -3.157, 18.992], [-16.308, -3.436, 19.234], [-8.73, -0.206, 19.158], [-11.882, -0.391, 19.239], [-14.886, -0.658, 19.268], [-7.318, 2.762, 19.269], [-10.484, 2.281, 19.28], [-13.495, 2.134, 19.27], [-12.84, -8.398, 19.049], [-9.208, 5.047, 19.334], [-12.311, 4.897, 19.141], [-17.558, -6.422, 19.336], [-12.925, -6.757, 21.794], [-16.009, -7.068, 21.794], [-11.603, -3.953, 21.794], [-14.687, -4.265, 21.794], [-17.771, -4.576, 21.794], [-10.282, -1.15, 21.794], [-13.366, -1.461, 21.794], [-16.449, -1.773, 21.794], [-8.96, 1.654, 21.794], [-12.044, 1.342, 21.794], [-15.128, 1.031, 21.794], [-7.639, 4.457, 21.794], [-10.722, 4.146, 21.794], [-13.806, 3.834, 21.794], [-12.484, 6.638, 21.794], [-11.457, -5.718, 24.58], [-14.54, -6.03, 24.58], [-10.135, -2.915, 24.58], [-13.219, -3.226, 24.58], [-16.302, -3.538, 24.58], [-8.814, -0.111, 24.58], [-11.897, -0.423, 24.58], [-14.981, -0.734, 24.58], [-7.492, 2.692, 24.58], [-10.576, 2.381, 24.58], [-13.659, 2.069, 24.58], [-12.778, -8.522, 24.58], [-9.254, 5.184, 24.58], [-12.338, 4.873, 24.58], [-17.624, -6.341, 24.58]]}, "work_of_adhesion_is_capped": "The calculated work to part is larger than the metal's own work of cohesion, so the work of adhesion is the latter. The work to part is the interface's, and a margin of under about 0.1 J/m² doesn't settle which would break first.", "notes_on_the_results": {"warnings": ["To fit the cell, the film's area is enlarged by over 5%. The metal's surface energy is that strained film's. The comparison with measurements used unstrained ones, so it doesn't test this one.", "The work to part, the contact angle and any cap on the work of adhesion are the strained film's too. A thick film or a drop would shed the strain, and its values would need a less strained cell."]}, "run_times": ["search of a film's placings with PET-MAD (156 atoms): 169 s on 16 vCPUs (AMD EPYC).", "r²SCAN+rVV10 relaxation of a slab, 5 runs (60 to 156 atoms): 114 to 614 s each on 16 vCPUs (AMD EPYC, Intel Xeon).", "r²SCAN+rVV10 relaxation of a metal's crystal and slab, 4 runs (2 to 8 atoms): 20 to 59 s each on 16 vCPUs (AMD EPYC, Intel Xeon)."]}